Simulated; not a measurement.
{"formula": "NaLi2RhF6", "space_group": "R3", "property": "relaxed structure and formation energy", "method": {"name": "r²SCAN", "program": "dft", "known_error": "On oxides and halides in our tests, it missed measured formation enthalpies by 0.07 eV per atom and volumes by 1% on average. Its competing phases and elements may have used any of our builds. Put on one zero, their energies agreed within 0.13 meV per atom in nine of ten, but about one magnetic run in fifty ended in another state."}, "notes": ["A learned potential took the relaxation's first steps, and DFT finished it. No distortion of lower symmetry was looked for, except any that an order of spins or orbitals brings, so the crystal may be unstable against one.", "The hull is built from a list of measured and predicted phases of these elements, in the same method. Most of those were relaxed by a learned potential and then loosely by DFT, which in a few left the potential's cell as it was.", "In our tests the cohesive energies of 22 transition metals missed by 0.4 eV per atom on average, and a compound carries its elements' errors in proportion.", "A label such as Li1 counts that element's sites, in the structure's order.", "The formation energy is relative to bcc Na, bcc Li, fcc Rh and F₂ molecules.", "In our tests on compounds of Rh, Ir, Pd, Pt or Au with oxygen or a halogen, the gap in r²SCAN was typically 30 to 50% narrower than HSE06's, which may itself be too wide."], "structure": {"cell": {"a": 5.182, "c": 14.384}, "sites": [["Na", "3a", 0, 0, 0], ["Li", "3a", 0, 0, 0.202], ["Li", "3a", 0, 0, 0.7199], ["Rh", "3a", 0, 0, 0.5118], ["F", "9b", 0.0058, 0.3364, 0.1049], ["F", "9b", 0.0476, 0.696, 0.2616]], "relaxed_in": "r²SCAN", "before_relaxation": {"source": "a calculated one from the Alexandria database", "space_group": "R3", "cell": {"a": 5.292, "c": 14.654}, "sites": [["Na", "3a", 0, 0, 0], ["Li", "3a", 0, 0, 0.2029], ["Li", "3a", 0, 0, 0.7215], ["Rh", "3a", 0, 0, 0.513], ["F", "9b", 0.0085, 0.3379, 0.1062], ["F", "9b", 0.0489, 0.6953, 0.2627]]}}, "values": {"formation_energy_eV_per_atom": -2.611, "energy_above_hull_meV_per_atom": 26, "cohesive_energy_eV_per_atom": 4.11, "band_gap_eV": 2.8, "gap_is_direct": true, "least_direct_gap_eV": 2.8, "density_g_per_cm3": 3.78, "volume_Å3_per_atom": 11.15, "magnetic_order": "none", "dimensions_of_bonding": 3, "is_polar": true, "nearest_neighbours_Å": {"Li–F": 1.9, "Rh–F": 1.97, "Na–F": 2.19}, "neighbours": {"Na": "6 F (3 at 2.19 and 3 at 2.29 Å) [NaF₆ octahedron, angles 81 to 100°]", "Li1": "6 F (3 at 1.92 and 3 at 2.22 Å) [LiF₆ octahedron, uneven bonds, angles 82 to 101°]", "Li2": "6 F (3 at 1.90 and 3 at 2.38 Å) [LiF₆ octahedron, uneven bonds, angles 69 to 106°]", "Rh": "6 F (3 at 1.97 and 3 at 2.01 Å) [RhF₆ octahedron, angles 86 to 95°]", "F1": "2 Li at 1.90 and 2.22 Å, 1 Rh at 2.01 Å and 1 Na at 2.29 Å", "F2": "2 Li at 1.92 and 2.38 Å, 1 Rh at 1.97 Å and 1 Na at 2.19 Å"}, "shortest_distances_of_other_pairs_Å": {"Na–Li": 2.91, "Li–Rh": 2.99, "Li–Li": 3.68, "Na–Rh": 3.73}, "lowest_mixture_of_other_formulas": [{"formula": "Na3Li3Rh2F12", "space_group": "Ia-3d", "share_of_atoms": 0.667, "formation_energy_eV_per_atom": -2.629, "structure_is_from": "the Materials Project"}, {"formula": "Li3RhF6", "space_group": "P-3c1", "share_of_atoms": 0.333, "formation_energy_eV_per_atom": -2.652, "structure_is_by_analogy": true}], "energy_above_that_mixture_meV_per_atom": 26}, "notes_on_the_results": {"notes": ["Through its 6 F, Na shares a face with 1 Li, edges with 3 Li, and corners with 3 Li and 6 Rh. Through its 6 F, Li1 shares a face with 1 Na, edges with 3 Rh, and corners with 3 Na and 6 Li (Li–F–Li 126 to 137°). Through its 6 F, Li2 shares a face with 1 Rh, edges with 3 Na, and corners with 6 Li (Li–F–Li 126 to 137°) and 3 Rh. Through its 6 F, Rh shares a face with 1 Li, edges with 3 Li, and corners with 6 Na and 3 Li.", "Another structure of this formula, one from the Materials Project in space group Fm-3m, lies 273 meV per atom above the crystal.", "No moments survive from a start with parallel spins.", "The band gap is direct, at the zone-boundary point k = (0, 0.5, 1). The valence bands are as high at the zone-boundary point k = (0.5, 0, 0.5), to within 0.01 eV. The conduction bands are as low at a point near k = (0.15, 0.35, 0.94), to within 0.01 eV. Here k is in the reciprocal axes of the conventional cell."]}, "run_times": {"relaxation_and_ground_state": ["The learned potential PET-MAD, first guess at the structure, which DFT may not use (10 atoms): 11 s on 4 vCPUs (AMD EPYC).", "r²SCAN single point, 2 runs (10 atoms): 11 s (98 k-points, spin-polarised) and 16 s (7×7×7 k-mesh) on 4 vCPUs (Intel Xeon).", "r²SCAN relaxation (10 atoms, 98 k-points, 6 steps): 15 s on 4 vCPUs (Intel Xeon).", "r²SCAN single point with band energies, 2 runs (10 atoms, 98 k-points): 13 s (bands at 63 k-points) and 19 s (bands at 92 k-points) on 4 vCPUs (Intel Xeon).", "Together these used 5.7 vCPU-minutes."]}}